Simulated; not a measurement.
{"formula": "Ho2Sn2O7", "space_group": "Fd-3m", "property": "refractive index and optical absorption", "method": {"name": "r²SCAN by independent particles, moved to HSE06's gap, without excitons, local fields, phonons or spin–orbit coupling", "program": "our DFT code"}, "notes": ["The 4f electrons of Ho are held in the core, so every transition from or to them is missing, and the real crystal can absorb light below these onsets.", "The remaining notes are on the crystal's structure and ground state.", "Ho is calculated as trivalent, with its 4f electrons held in the core, so their moment and levels are left out. Its PAW file is pslibrary's, regenerated with an added f projector that was set by agreement with VASP.", "The gap in r²SCAN is usually too narrow, but the 4f levels that are left out, above all Pr's and Tb's, can really lie inside a wide gap, and make the real one narrower still.", "The ground state's values with spin–orbit coupling are our DFT code's without it, plus the changes that VASP finds in r²SCAN, since our DFT code can't add it with our PAW files that hold 4f electrons in the core."], "values": {"refractive_index_at_long_wavelengths": 1.94, "electronic_permittivity": 3.76, "refractive_index_at_589_nm": 1.97, "abbe_number": 43, "onset_of_direct_absorption_at_1_per_μm_eV": 5.15, "onset_above_band_gap_eV": 0.62, "onset_of_direct_absorption_at_10_per_μm_eV": 5.75, "direct_absorption_at_589_nm_per_μm": 0, "efficiency_of_an_ideal_solar_cell_0.5_μm_thick_by_direct_absorption_percent": 0.0}, "structure": {"origin_choice": 2, "cell": {"a": 10.355}, "sites": [["Ho", "16c", 0, 0, 0], ["Sn", "16d", 0.5, 0.5, 0.5], ["O", "8a", 0.125, 0.125, 0.125], ["O", "48f", 0.4112, 0.125, 0.125]], "relaxed_in": "r²SCAN", "starting_structure": "a calculated one from the Materials Project"}, "ground_state": {"method": "r²SCAN", "program": "our DFT code", "energy_above_hull_meV_per_atom": 0, "magnetic_order_without_4f_moments": "none"}, "notes_on_the_results": {"notes": ["Every transition is moved up by 0.94 eV, which makes the least direct gap 4.53 eV, as in HSE06. That is also its band gap.", "The transition across r²SCAN's least direct gap, at Γ, is forbidden or nearly so: its Kane energy 2|p|²/m is under 0.01 eV. The first transition at that point whose mean Kane energy is 1 eV or more lies 0.61 eV higher.", "Direct absorption that is under 1 per μm, but can still matter in a thick piece, begins at the least direct gap of 4.53 eV.", "Up to 12 eV, the mean ε₂, smoothed, has peaks of 2.2 at 6.6 eV, 6.0 at 8.7 eV and 4.1 at 10.0 eV.", "The onsets share the error of HSE06's gap. In our tests on crystals other than halides to which it gave 4 to 6 eV, HSE06 missed 14 measured band gaps by 0.4 eV on average, nearly always too narrow, and 28 edges of absorption by as much, either way."], "on_the_method": {"known_error": "We have no test with 4f electrons held in the core, and in our tests on 54 other crystals with direct gaps over 1.2 eV, it missed the refractive index measured below the gap by 3% on average."}}, "run_times": {"this_property": ["Our DFT code, HSE06 single point with band energies (22 atoms, 3×3×3 k-mesh, bands at 3 k-points): 79 s on 16 vCPUs (AMD EPYC).", "Our DFT code, r²SCAN single point with independent-particle optics, 2 runs (22 atoms, 4×4×4 k-mesh): 13 s (1 k-point for the optics, 57 empty bands) and 3.1 min (82 empty bands) on 4 vCPUs (AMD EPYC).", "Together these used 35 vCPU-minutes."]}}